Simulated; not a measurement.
{"formula": "MnNbO3", "space_group": "P-1", "property": "phonon spectrum", "method": {"name": "harmonic phonons by finite displacements in r²SCAN+U", "program": "The DFT code for the forces and phonopy 4.13 for the interpolation, with our own scripts for the force constants and sums", "known_error": "In our tests of r²SCAN on magnetic insulators, mostly with a U, the highest optical frequency at Γ, without any longitudinal shift, was typically 1% from the measured one and at worst 35% (17 crystals), and the entropy, which lacks the spins' part, up to 22% too low (4)."}, "notes": ["The force constants are from frozen waves at 8 distinct wavevectors, on a superlattice that is at least 10 Å across.", "The LO–TO splitting is from Born charges and ε∞ found by perturbation theory with PBEsol+U, on the crystal as relaxed in PBEsol+U, with a U of 3.9 eV on Mn, so the longitudinal modes and the highest frequency are less sure than the rest.", "The optical frequencies at Γ are without the shift of the longitudinal modes.", "The sums over the modes are given whether or not the crystal survives to each temperature, and leave out anharmonicity, thermal expansion and the spins' part.", "An instability between the calculated wavevectors could be missed, as could a weak one to a uniform strain.", "The Debye temperature is that of a Debye spectrum with the same mean frequency, and can lie far from the usual one, which rests on the sound waves.", "The dispersion's lines are in the reciprocal axes of the conventional cell, and run from Γ up to the wave that doubles the primitive cell. A point with * is interpolated, which is least sure for the lowest branches, and can make a real mode imaginary. At ζ = 0 the longitudinal modes have their shift for that direction.", "Wavevectors q are in the reciprocal axes of the conventional cell.", "The remaining notes are on the crystal's structure and ground state.", "In our tests on oxides, the gap in r²SCAN with a U missed measured ones by 0.5 eV on average, and was about as often too wide as too narrow.", "r²SCAN+U can choose the wrong magnetic order, or give one to a crystal that really has none."], "values": {"has_imaginary_modes": false, "highest_frequency_cm-1": 718, "optical_frequencies_at_gamma_cm-1": [157, 164, 165, 184, 194, 208, 214, 234, 242, 260, 297, 321, 333, 334, 349, 364, 409, 432, 435, 450, 478, 478, 553, 600, 603, 620, 686], "highest_longitudinal_frequency_at_gamma_cm-1": 702, "frequencies_at_zone_boundary_cm-1": {"q = (0, 0, 1/2)": [74, 83, 119, 127, 148, 177, 182, 207, 217, 226, 240, 253, 264, 286, 327, 333, 337, 352, 358, 406, 444, 453, 476, 488, 518, 537, 585, 622, 673, 718], "q = (1/2, 0, 1/2)": [82, 117, 121, 142, 154, 157, 168, 196, 202, 219, 253, 267, 287, 293, 296, 316, 337, 350, 383, 432, 437, 439, 453, 497, 507, 520, 630, 642, 660, 664], "q = (0, 1/2, 0)": [92, 96, 117, 132, 147, 174, 190, 194, 204, 238, 240, 260, 262, 293, 300, 322, 324, 349, 393, 396, 406, 439, 447, 484, 534, 553, 591, 607, 692, 694], "q = (1/2, 0, 0)": [92, 100, 111, 130, 146, 174, 183, 204, 217, 232, 242, 247, 292, 301, 309, 325, 326, 342, 366, 393, 419, 453, 456, 466, 562, 582, 597, 630, 669, 676], "q = (1/2, 1/2, 1/2)": [96, 101, 120, 126, 141, 154, 201, 204, 212, 220, 250, 257, 279, 285, 295, 303, 321, 384, 388, 412, 440, 442, 464, 490, 508, 549, 602, 629, 638, 680], "q = (0, 1/2, 1/2)": [98, 104, 135, 136, 139, 147, 190, 199, 199, 221, 256, 265, 266, 305, 308, 329, 335, 342, 376, 400, 420, 451, 484, 498, 521, 539, 587, 622, 660, 707], "q = (1/2, 1/2, 0)": [112, 119, 121, 136, 151, 161, 176, 189, 196, 216, 247, 249, 275, 286, 300, 311, 336, 361, 380, 413, 433, 438, 469, 471, 539, 565, 575, 602, 660, 690]}, "dispersion_cm-1": {"(ζ, 0, 0)": {"ζ = 0": [0, 0, 0, 157, 165, 165, 184, 194, 208, 219, 234, 242, 286, 300, 321, 334, 349, 355, 366, 409, 435, 439, 450, 478, 553, 600, 603, 609, 648, 686], "ζ = 1/4*": [49, 58, 120, 131, 152, 164, 180, 202, 208, 220, 237, 254, 293, 298, 313, 323, 337, 355, 365, 396, 429, 448, 453, 476, 549, 589, 601, 628, 657, 682], "ζ = 1/2": [92, 100, 111, 130, 146, 174, 183, 204, 217, 232, 242, 247, 292, 301, 309, 325, 326, 342, 366, 393, 419, 453, 456, 466, 562, 582, 597, 630, 669, 676]}, "(0, ζ, 0)": {"ζ = 0": [0, 0, 0, 157, 165, 166, 184, 194, 208, 215, 234, 242, 285, 305, 321, 334, 342, 349, 376, 409, 434, 435, 450, 478, 531, 553, 603, 613, 668, 686], "ζ = 1/4*": [53, 61, 130, 142, 146, 166, 185, 194, 202, 211, 236, 255, 281, 300, 309, 326, 342, 347, 382, 402, 415, 442, 449, 481, 532, 557, 594, 610, 679, 692], "ζ = 1/2": [92, 96, 117, 132, 147, 174, 190, 194, 204, 238, 240, 260, 262, 293, 300, 322, 324, 349, 393, 396, 406, 439, 447, 484, 534, 553, 591, 607, 692, 694]}, "(0, 0, ζ)": {"ζ = 0": [0, 0, 0, 157, 165, 170, 185, 194, 208, 234, 242, 260, 273, 298, 321, 334, 338, 349, 369, 423, 435, 450, 456, 478, 497, 553, 603, 613, 686, 690], "ζ = 1/4*": [50, 52, 104, 141, 147, 158, 186, 205, 215, 235, 244, 256, 267, 290, 323, 332, 339, 352, 364, 414, 439, 451, 464, 484, 507, 547, 594, 619, 675, 709], "ζ = 1/2": [74, 83, 119, 127, 148, 177, 182, 207, 217, 226, 240, 253, 264, 286, 327, 333, 337, 352, 358, 406, 444, 453, 476, 488, 518, 537, 585, 622, 673, 718]}}, "density_of_states": {"bin_width_cm-1": 40, "percent_of_modes": [0, 1, 6, 10, 8, 8, 8, 9, 8, 4, 7, 8, 3, 4, 3, 4, 3, 3]}, "mean_frequency_cm-1": 340, "mean_frequency_by_element_cm-1": {"Mn": 186, "Nb": 247, "O": 422}, "debye_temperature_of_the_mean_frequency_K": 652, "widest_gap_cm-1": 0, "zero_point_energy_meV_per_atom": 63.2, "vibrational_free_energy_meV_per_atom": {"50 K": 63, "100 K": 62, "200 K": 53, "298 K": 37, "600 K": -50, "1000 K": -221}, "vibrational_entropy_J_per_K_mol_atoms": {"50 K": 0.9, "100 K": 4.3, "200 K": 12.4, "298 K": 19.4, "600 K": 34.6, "1000 K": 46.9}, "isochoric_heat_capacity_J_per_K_mol_atoms": {"50 K": 2.4, "100 K": 7.8, "200 K": 15.6, "298 K": 19.6, "600 K": 23.3, "1000 K": 24.3}, "isochoric_specific_heat_at_298_K_J_per_g_K": 0.5, "mean_on_site_force_constant_N_per_m": {"Mn": 130, "Nb": 440, "O": 191}, "rms_displacement_along_one_axis_at_298_K_Å": {"Mn": 0.08, "Nb": 0.062, "O": 0.08}, "rms_displacement_along_one_axis_at_0_K_Å": {"Mn": 0.044, "Nb": 0.032, "O": 0.055}, "rms_displacement_by_axis_at_298_K_Å": {"Mn": {"a": 0.08, "b": 0.082, "c": 0.085}, "Nb": {"a": 0.059, "b": 0.062, "c": 0.067}, "O": {"a": 0.078, "b": 0.079, "c": 0.084}}}, "structure": {"cell": {"a": 5.137, "b": 5.236, "c": 5.702, "alpha": 66.43, "beta": 64.26, "gamma": 61.34}, "sites": [["Mn", "2i", 0.1391, 0.1501, 0.0726], ["Nb", "2i", 0.3667, 0.3608, 0.4639], ["O", "2i", 0.0463, 0.4727, 0.2626], ["O", "2i", 0.2795, 0.9327, 0.7204], ["O", "2i", 0.4455, 0.7447, 0.2351]], "relaxed_in": "r²SCAN+U (U = 1.7 eV on Mn)", "starting_structure": "a calculated one from the Open Quantum Materials Database"}, "ground_state": {"method": "r²SCAN+U", "program": "dft", "energy_above_hull_meV_per_atom": 43, "magnetic_order": "antiferromagnetic"}, "notes_on_the_results": {"notes": ["The zone's boundary is listed only where a wave doubles the cell. The softest mode there has 65% of its kinetic energy on Nb, 22% on O and 13% on Mn, and moves the atoms mostly along b. Nb moves furthest.", "The spectrum has no gap wider than 6 cm⁻¹.", "The forces are those of its calculated antiferromagnetic order at 0 K.", "The remaining notes are on the crystal's structure and ground state.", "The crystal's relaxation began in space group R-3 with 10 atoms in the primitive cell, and didn't keep that symmetry."]}, "run_times": {"this_property": ["r²SCAN+U single point, 145 runs (spin-polarised): from 24 s (10 atoms, 8×8×8 k-mesh) to 2.5 min (20 atoms, 256 k-points) on 16 vCPUs, summing to 2.6 h.", "PBEsol+U single point (10 atoms, 100 k-points, spin-polarised): 16 s on 4 vCPUs (AMD EPYC).", "PBEsol+U single point, 2 runs (10 atoms, spin-polarised): 17 s (384 k-points) and 17 s (392 k-points) on 16 vCPUs (AMD EPYC).", "PBEsol+U relaxation (10 atoms, 180 k-points, spin-polarised, 8 steps): 23 s on 16 vCPUs (AMD EPYC).", "PBEsol+U single point with band energies, 3 runs (10 atoms, 392 k-points, spin-polarised): from 14 s (bands at 15 k-points) to 31 s (bands at 546 k-points) on 16 vCPUs (AMD EPYC), summing to 68 s.", "PBEsol+U DFPT permittivity and Born charges with their ground state (10 atoms, 392 k-points, further k-points of its own for the field's response, spin-polarised): 2.5 min on 16 vCPUs (AMD EPYC).", "phonopy, phonon spectrum and thermal properties from given force constants (10 atoms): 6 s on 4 vCPUs (AMD EPYC).", "phonopy, phonon density of states from given force constants (10 atoms): 4 s on 4 vCPUs (AMD EPYC).", "phonopy, phonon dispersion from given force constants (10 atoms): 2 s on 4 vCPUs (AMD EPYC).", "Together these used 43 vCPU-hours."]}}